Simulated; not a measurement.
{"step": "AlClI* → AlI* + Cl*", "face": "CoAl(110)", "about": "Part of a network of reactions for the thermal atomic layer deposition of CoAl on itself. The slab was cut from the crystal at rev-vdW-DF2's lattice (a = 2.839 Å), and is 6.2 Å thick, with its lowest 50% of atoms held and Al and Co outermost. It's the face that NiAl and RhAl have lowest in rev-vdW-DF2, and its surface energy is 5% above that of CoAl's own lowest, (210), at the middle of the film's range of chemical potentials. In rev-vdW-DF2's tests of this slab with Cl, CO and an adatom, a finer k-mesh than the energies' moved an energy of adsorption by up to 0.02 eV (0.8%), a wider cell (where the site was the same) by 0.006 eV (0.3%), and more held layers by 0.04 eV (1.9%), where the percentages are of those energies' mean size. The clean slab has no moment in rev-vdW-DF2, but r²SCAN+rVV10 has a magnetic state that is 41 meV an atom lower, which isn't used.", "method": "Plane-wave PAW DFT in our DFT code. rev-vdW-DF2 made the structures and vibrations, from starts that learned potentials proposed, and r²SCAN+rVV10, optB88-vdW and RPBE are single points on those structures. optB88-vdW is close kin to rev-vdW-DF2, so their agreement shows little, and RPBE has no dispersion, so it binds large fragments too weakly. A star marks what is adsorbed. Each fragment is alone in its cell on a clean face, where a film that grows is crowded and rough. Energies are electronic, with no zero-point energy unless they say so. The slab is Al32Co32, with its lowest 32 atoms held, in a cell of 0.91 nm² by 22.5 Å, with a dipole correction. Its k-mesh is 2×2 shifted for structures and 3×3 shifted for energies, which are extrapolated from a Gaussian smearing of 0.2 eV. Each energy had a search for lower electronic states. rev-vdW-DF2's also tested for a magnet, and the other methods have spin only where it found one. Wavenumbers are with the slab held still, so by the reduced mass the stretch of a bond to one of its atoms is too low, by up to about half where that atom is much the lighter. Reactants and products are each at their lowest found, and apart, from runs that aren't among those timed here. Atoms count as bonded within 1.22 times the sum of their covalent radii plus 0.1 Å, and hollows of different stacking aren't told apart.", "search": "The learned potential PET-MAD began 18 scans and 40 guesses with the bonds half made, and refined the lowest, which it also tried at 24 other places. Another learned potential climbed from 32 copies of the lowest tops. A second search began from a low pose of AlClI* that DFT had relaxed, and DFT also tried pulling that apart. DFT tried 1 of the lowest paths, and a lower one may exist. Moves between sites and conformers are taken to be faster than the step. One calculator jumped between all these structures, which is the likely cause of any warning on its trajectory's energy.", "known_errors": ["Against 15 barriers of small molecules on Ru, Rh, Ir and NiAl, derived from measurements (three are those of functionals that match molecular beams, one of them RPBE), the mean absolute error was 0.41 eV (46% of the mean size) in rev-vdW-DF2, 0.50 (55%) in r²SCAN+rVV10, 0.35 (39%) in optB88-vdW and 0.16 (18%) in RPBE. On average rev-vdW-DF2 put the 7 from the gas 0.56 eV (77%) too low, the 5 splittings on the surface 0.29 eV (31%) too low and the 3 recombinations 0.28 eV (22%) too high. In rev-vdW-DF2, 29 differences between them of over 0.2 eV (0.87 on average) were 58% off, and 86% had the right sign. So rev-vdW-DF2 missed our pass mark (0.2 eV and 25%, with differences under 50% off and 85% right in sign). RPBE met it. Trends between faces are barely tested. No measured case had a halogen, a precursor or a large ligand, or was on Mo or a silicide.", "In all 26 whole reactions that were checked against tabulated enthalpies (of metal halides, carbonyls and RuO₄), all four methods put the way from the gaseous precursor to the film too far uphill, by a mean 1.6 to 1.9 eV a molecule (47% to 57% of the mean size). Their spread doesn't show this error, and how it's shared among the steps is unknown.", "A random 162 steps were searched again on PET-MAD alone, about three times as hard and from another seed. In rev-vdW-DF2 its top was over 0.1 eV lower (about 14% of a typical barrier) in 24, and that much higher in 11. Only 10 of the lower ones were converged saddles that lead to the products, and those were at most 0.5 eV lower.", "As a test of the program alone, VASP made r²SCAN+rVV10 single points on the same structures for 1099 steps of smaller fragments without spin. Its barriers differed from our DFT code's by a mean 0.004 eV (0.6% of their mean size), and by at most 0.03."], "outcome": "The top is a saddle that was converged on DFT's forces, with a negative curvature along its mode. DFT relaxations from its two sides gave the structures before and after it. Those could stop at 0.05 eV/Å, so either may be a shelf and no true minimum.", "top_above_the_reactants_eV": {"rev-vdW-DF2": 1.0, "r²SCAN+rVV10": 1.08, "optB88-vdW": 0.94, "RPBE": 0.92, "range": "0.16 eV, 16% of their mean size (0.14 eV without RPBE)"}, "reaction_energy_eV": {"rev-vdW-DF2": 0.5, "r²SCAN+rVV10": 0.51, "optB88-vdW": 0.47, "RPBE": 0.46, "range": "0.05 eV, 10% of their mean size (0.04 eV without RPBE)", "signs": "agree"}, "rates": {"about": "By transition-state theory, at kT/h over the highest in free energy of the top and the two sides, with no tunnelling, diffusion or count of equivalent paths. Where two fragments meet, a constant is per site, and is to be multiplied by both coverages. The adsorbate's atoms vibrate harmonically on a rigid slab, with imaginary modes and those under 50 cm⁻¹ raised to that, which understates the entropy of what is loosely bound.", "°C": [200, 300, 400], "forward": {"rev-vdW-DF2_zero_point_change_to_the_top_eV": -0.01, "rev-vdW-DF2_prefactor_over_the_top_at_300_°C_per_s": "2.5e+12", "log10_rate_constant_per_s": {"rev-vdW-DF2": [1.9, 3.7, 5.0], "r²SCAN+rVV10": [1.0, 3.0, 4.4], "optB88-vdW": [2.5, 4.2, 5.5], "RPBE": [2.7, 4.4, 5.6], "range": [1.7, 1.4, 1.2], "range_without_RPBE": [1.5, 1.2, 1.1]}}, "backward": {"rev-vdW-DF2_zero_point_change_to_the_top_eV": -0.01, "rev-vdW-DF2_prefactor_over_the_top_at_300_°C_per_s": "6.0e+12", "log10_rate_constant_per_s": {"rev-vdW-DF2": [7.5, 8.5, 9.1], "r²SCAN+rVV10": [6.8, 7.9, 8.6], "optB88-vdW": [7.8, 8.7, 9.3], "RPBE": [7.9, 8.8, 9.4], "range": [1.1, 0.9, 0.8], "range_without_RPBE": [1.0, 0.8, 0.7]}}}, "in_rev-vdW-DF2": {"apart": {"AlClI*": "Al to 2 Al and 2 Co; I to 2 Al and 2 Co", "AlI*": "Al to 2 Al and 2 Co", "Cl*": "Cl to 1 Al and 2 Co"}, "along_the_path": {"before": {"eV_against_the_top_on_the_structures_mesh": -0.16, "parting_Al1–Cl2_Å": 2.26, "bonded": "Al to 2 Al and 1 Co; Cl to 1 Co"}, "top": {"eV_against_the_top_on_the_structures_mesh": 0.0, "parting_Al1–Cl2_Å": 2.58, "bonded": "Al to 2 Al and 2 Co; Cl to 1 Al and 1 Co"}, "after": {"eV_against_the_top_on_the_structures_mesh": -0.31, "parting_Al1–Cl2_Å": 3.33, "bonded": "Al to 2 Al and 2 Co; Cl to 1 Al and 2 Co"}}, "at_the_top": {"bonds_to_the_slab_Å": {"Al1–Co(s)": [2.28, 2.55], "Al1–Al(s)": [2.79, 2.87], "Cl2–Co(s)": [2.34], "Cl2–Al(s)": [2.58]}, "own_bonds_Å": {"Al1–Cl2": 2.58, "Al1–I3": 2.49}, "bader_charge_e": 0.16, "bader_charges_e": {"Al1": 1.55, "Cl2": -0.72, "I3": -0.68}, "work_function_eV": {"clean": 5.0, "with_it": 5.2}, "d_band_centre_of_the_bonded_atoms_when_clean_eV": -0.72, "largest_move_of_a_slab_atom_Å": 0.15, "wavenumbers_cm-1": "61i 15 46 75 92 154 171 229 432", "structure_Å": "Al1 0.00 0.00 1.82; Cl2 -1.98 -1.65 2.04; I3 0.60 0.01 4.23; Al(s) -1.87 1.03 -0.10; Al(s) 1.51 -1.38 -0.07; Co(s) 0.61 0.96 -0.15; Co(s) -0.98 -1.40 -0.07; Al(s) -3.51 -1.30 -0.01"}}, "doubts": ["Some of these results are doubtful; see the notes after them."], "notes_on_the_results": {"doubts": ["AlClI* is 0.52 eV higher in rev-vdW-DF2 in the lowest pose found with no bond past the usual limit."]}, "run_times": ["a search for a fragment's poses with the learned potential PET-MAD (67 atoms): 315 s on 16 vCPUs (AMD EPYC).", "a search for a step's saddles with the learned potential PET-MAD, 2 runs (67 atoms): 550 to 791 s each on 16 vCPUs (AMD EPYC).", "rev-vdW-DF2 search for a saddle and its ends in our DFT code, with the learned potential PET-MAD choosing the steps, 3 runs (67 atoms): 225 to 455 s each on 16 vCPUs (AMD EPYC, Intel Xeon).", "rev-vdW-DF2 relaxation of a slab in our DFT code (64 atoms): 17 s on 16 vCPUs (AMD EPYC).", "rev-vdW-DF2 single point on a slab in our DFT code, with a search for lower electronic states, 3 runs (64 to 67 atoms): 11 to 1,255 s each on 16 vCPUs (AMD EPYC, Intel Xeon).", "r²SCAN+rVV10 single point on a slab in our DFT code, with a search for lower electronic states, 2 runs (64 to 67 atoms): 62 to 300 s each on 16 vCPUs (AMD EPYC, Intel Xeon).", "optB88-vdW single point on a slab in our DFT code, with a search for lower electronic states, 2 runs (64 to 67 atoms): 23 to 29 s each on 16 vCPUs (AMD EPYC).", "RPBE single point on a slab in our DFT code, with a search for lower electronic states, 2 runs (64 to 67 atoms): 15 to 25 s each on 16 vCPUs (AMD EPYC, Intel Xeon).", "searches for saddles and their ends with a learned potential, and not DFT (67 atoms): 19 s on one shared H100.", "rev-vdW-DF2 force constants of an adsorbate by finite differences in our DFT code (67 atoms): 465 s on 16 vCPUs (Intel Xeon)."]}